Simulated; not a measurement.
{"formula": "FeSbS", "space_group": "P2_1/c", "property": "point defect", "of": {"defect": "Se on S's site"}, "method": {"name": "HSE06 supercell at one k-point, with the atoms held where r²SCAN left them after a search in PBEsol, and corrected for its size", "program": "VASP 6.6.1, with our DFT code for the band gap and the permittivities, and pydefect 0.10.1 for the correction", "known_error": "This sort of defect wasn't checked systematically, but donors' levels deeper than 0.1 eV were 0.3 eV from measured ones on average, and anion vacancies' 0.5 eV."}, "notes": ["Charges from +2 to −2 were calculated, in a supercell of 72 atoms whose images lie 11.2 Å apart. There, at one mean-value k-point, away from Γ, VASP relaxed 15 defect structures with PBEsol, and then, with r²SCAN, the best at each charge that the defect held. A relaxation stops, often at its first step in the second functional, once it is predicted to gain under 4 meV more in the first or 8 meV in the second, and that gain is counted. One that runs out of steps may have up to 50 meV left. The size correction (after Kumagai and Oba) uses a static permittivity of 33 to 35 by axis.", "VASP then ran HSE06 on one of the defect's structures and on the perfect cell, with the atoms held. Those are the states that were stable in r²SCAN or might become so, and the hybrid hasn't tested any other charge. The valence-band top is the perfect cell's highest level, moved by r²SCAN's step from its k-point to the true top, and the gap of 1.3 eV is HSE06's by our DFT code. These values leave out spin–orbit coupling, which hardly changes the ground state's gap.", "An electron that might trap itself beside it wasn't sought. Only the nearest neighbours are listed, so longer bonds may be left out.", "HSE06 may make the gap of a non-magnetic compound of Fe far too wide, as it does pyrite's by over 1 eV, so levels may lie nearer one edge or both than is given."], "caution": "The crystal's structure or ground state is in some doubt; see the notes after the results.", "structure": {"cell": {"a": 6.018, "b": 5.908, "c": 5.996, "beta": 112.19}, "sites": [["Fe", "4e", 0.1986, 0.0169, 0.1972], ["Sb", "4e", 0.3527, 0.6319, 0.1305], ["S", "4e", 0.1415, 0.137, 0.8288]], "relaxed_in": "r²SCAN", "starting_structure": "a measured one from the Crystallography Open Database"}, "values": {"host_band_gap_eV": 1.31, "stable_charges": [0], "transition_levels": []}, "ground_state": {"method": "r²SCAN", "program": "our DFT code", "energy_above_hull_meV_per_atom": 114, "magnetic_order": "none"}, "notes_on_the_results": {"notes": ["The defect is neutral at every Fermi level, with no level found in the gap. No positive state was found to be stable in the gap. No negative state was found to be stable in the gap.", "Counting from the valence-band top, the study from r²SCAN's energies, in the same gap, has no level in the gap.", "At a charge of 0, it has 3 Fe at 2.29 to 2.32 Å and 1 Sb at 2.65 Å, where S had 3 Fe at 2.19 to 2.26 Å and 1 Sb at 2.59 Å.", "The remaining notes are on the crystal's structure and ground state.", "Without spin–orbit coupling, a narrow gap in r²SCAN of a compound of Sb, Te, Hg or Tl can be too wide as well as too narrow."]}, "run_times": {"this_property": ["Our DFT code, r²SCAN single point (12 atoms, 48 k-points): 9 s on 4 vCPUs (AMD EPYC).", "Our DFT code, HSE06 single point with band energies (12 atoms, 80 k-points, bands at 4 k-points): 2.6 min on 16 vCPUs (AMD EPYC).", "Our DFT code, HSE06 single point (12 atoms, 80 k-points): 82 s on 16 vCPUs (AMD EPYC).", "Our DFT code, r²SCAN single point with band energies (12 atoms, 96 k-points, bands at 4 k-points): 12 s on 4 vCPUs (AMD EPYC).", "Our DFT code, r²SCAN DFPT Γ-point phonons, permittivity and Born charges with their ground state (12 atoms, 120 k-points, further k-points of its own for the field's response): 58 s on 16 vCPUs (AMD EPYC).", "pydefect, finite-size charge corrections, 12 runs: 2 to 3 s each on 4 vCPUs (AMD EPYC), summing to 32 s.", "Its runs, timed or not, include those on the perfect crystal, and the semilocal search for the defect's structures."]}}